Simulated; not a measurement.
{"formula": "B6As", "space_group": "R-3m", "property": "self-trapping of a carrier as a small polaron", "of": {"carrier": "electron"}, "method": {"name": "r²SCAN supercell at one k-point, searched from several distortions in PBEsol, with the carrier's self-interaction avoided by taking its energy from an orbital of the distorted, neutral cell and its forces from a run with a twentieth of it", "program": "VASP 6.6.1, with our DFT code for the permittivities", "known_error": "In 34 cases in oxides and halides, of which only three were free holes, it agreed with measurement on whether a carrier traps itself."}, "notes": ["A starting distortion around a single atom was calculated for B, and for no other element.", "The remaining notes are on the crystal's structure and ground state.", "The gap in r²SCAN is typically 20 to 30% too narrow, by our tests."], "values": {"trapping_energy_eV": 0.0}, "structure": {"cell": {"a": 6.132, "c": 11.896}, "sites": [["B", "18h", 0.1033, 0.8967, 0.3816], ["B", "18h", 0.1503, 0.8497, 0.5279], ["As", "6c", 0, 0, 0.1004]], "relaxed_in": "r²SCAN", "starting_structure": "a calculated one from the Materials Project"}, "ground_state": {"method": "r²SCAN", "program": "our DFT code", "energy_above_hull_meV_per_atom": 0, "magnetic_order": "none"}, "notes_on_the_results": {"notes": ["The supercell has 112 atoms, and its images lie 10.6 Å apart. In that cell, at one mean-value k-point, away from Γ, VASP relaxed four starting distortions with PBEsol, in which none bound the electron, and then the likeliest of them with r²SCAN. In r²SCAN, at that k-point, the undistorted cell's lowest empty orbital is 53% on As and 47% on B, counting only what lies within spheres about the atoms, which would miss much of it if it is s-like.", "No self-trapped electron was found. From the likeliest starting structure it spread too far to count as localised in both functionals, even when the forces that it exerts on the atoms were artificially increased. So the trapping energy is given as 0. A large polaron, wider than the cell, isn't ruled out."]}, "run_times": {"this_property": ["Our DFT code, r²SCAN single point (14 atoms, 80 k-points): 4 s on 4 vCPUs (AMD EPYC 9R14).", "Our DFT code, r²SCAN DFPT Γ-point phonons, permittivity and Born charges with their ground state (14 atoms, 5×5×5 k-mesh, further k-points of its own for the field's response): 18 s on 16 vCPUs (AMD EPYC)."]}}